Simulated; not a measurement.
{"formula": "La5CuS8", "space_group": "I-4", "property": "relaxed structure and formation energy", "method": {"name": "r²SCAN", "program": "dft", "known_error": "On compounds other than oxides and halides in our tests, it missed measured formation enthalpies by 0.06 eV per atom and volumes by 1.6% on average. Its competing phases and elements may have used any of our builds. Put on one zero, their energies agreed within 0.13 meV per atom in nine of ten, but about one magnetic run in fifty ended in another state."}, "notes": ["A learned potential took the relaxation's first steps, and DFT finished it. No distortion of lower symmetry was looked for, except any that an order of spins or orbitals brings, so the crystal may be unstable against one.", "The hull is built from a list of measured and predicted phases of these elements, in the same method. Most of those were relaxed by a learned potential and then loosely by DFT, which in a few left the potential's cell as it was.", "In our tests the cohesive energies of 22 transition metals missed by 0.4 eV per atom on average, and a compound carries its elements' errors in proportion.", "A label such as La1 counts that element's sites, in the structure's order.", "The formation energy is relative to double hcp La, fcc Cu and orthorhombic S₈.", "Our list of phases has no other structure of this formula, so none was compared.", "r²SCAN puts Cu's and Ag's filled d levels too high, so such a compound's gap is typically 0.6 to 1.1 eV too narrow, and can close."], "structure": {"cell": {"a": 8.612, "c": 8.863}, "sites": [["La", "2a", 0, 0, 0], ["La", "8g", 0.1329, 0.2497, 0.6167], ["Cu", "2c", 0, 0.5, 0.25], ["S", "8g", 0.062, 0.1955, 0.2934], ["S", "8g", 0.0787, 0.3163, 0.9295]], "relaxed_in": "r²SCAN", "before_relaxation": {"source": "a calculated one from the Alexandria database", "space_group": "I-4", "cell": {"a": 8.597, "c": 8.85}, "sites": [["La", "2a", 0, 0, 0], ["La", "8g", 0.1328, 0.2497, 0.6167], ["Cu", "2c", 0, 0.5, 0.25], ["S", "8g", 0.0624, 0.1943, 0.2928], ["S", "8g", 0.0793, 0.3167, 0.93]]}}, "values": {"formation_energy_eV_per_atom": -2.182, "energy_above_hull_meV_per_atom": 103, "cohesive_energy_eV_per_atom": 5.55, "band_gap_eV": 1.14, "gap_is_direct": false, "least_direct_gap_eV": 1.54, "density_g_per_cm3": 5.13, "volume_Å3_per_atom": 23.47, "magnetic_order": "none", "dimensions_of_bonding": 3, "is_polar": false, "nearest_neighbours_Å": {"Cu–S": 2.7, "La–S": 2.85}, "neighbours": {"La1": "8 S (4 at 2.88 and 4 at 3.14 Å) [distorted LaS₈ triangular dodecahedron]", "La2": "8 S at 2.85 to 3.35 Å", "Cu": "4 S at 2.70 Å [CuS₄, with angles of 91 and 164°]", "S1": "1 Cu at 2.70 Å and 5 La at 2.85 to 3.35 Å", "S2": "5 La at 2.87 to 3.13 Å"}, "shortest_distances_of_other_pairs_Å": {"La–La": 3.96}, "lowest_mixture_of_other_formulas": [{"formula": "La2S3", "space_group": "Pnma", "share_of_atoms": 0.714, "formation_energy_eV_per_atom": -2.517, "structure_is_from": "the Materials Project"}, {"formula": "LaCuS2", "space_group": "Pnma", "share_of_atoms": 0.286, "formation_energy_eV_per_atom": -1.706, "structure_is_from": "our own calculations"}], "energy_above_that_mixture_meV_per_atom": 103}, "notes_on_the_results": {"notes": ["Through its 8 S, La1 shares faces with 8 La, and corners with 8 La and 4 Cu. Through its 8 S, La2 shares faces with 6 La, edges with 4 La and 1 Cu, and corners with 6 La and 2 Cu. Through its 4 S, Cu shares edges with 4 La, and corners with 12 La.", "No moments survive from a start with parallel spins.", "The band gap is indirect, from the zone-boundary point k = (0.5, 0.5, 0) to Γ. The least direct gap lies at Γ. Here k is in the reciprocal axes of the conventional cell."]}, "run_times": {"relaxation_and_ground_state": ["The learned potential PET-MAD, first guess at the structure, which DFT may not use (14 atoms): 9 s on 4 vCPUs (AMD EPYC).", "r²SCAN single point, 2 runs (14 atoms): 19 s (3×3×3 k-mesh, spin-polarised) and 23 s (108 k-points) on 4 vCPUs (AMD EPYC).", "r²SCAN relaxation (14 atoms, 3×3×3 k-mesh, 5 steps): 18 s on 4 vCPUs (AMD EPYC).", "r²SCAN single point with band energies, 2 runs (14 atoms, 3×3×3 k-mesh): 14 s (bands at 8 k-points) and 36 s (bands at 45 k-points) on 4 vCPUs (AMD EPYC).", "Together these used 7.9 vCPU-minutes."]}}